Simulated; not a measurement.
{"formula": "C11H8N2", "space_group": "P-1", "property": "effective masses", "method": {"name": "r²SCAN+rVV10 without spin–orbit coupling or phonons, as the bare bands' conductivity masses, averaged over each edge's carriers at 300 K", "program": "The DFT code and BoltzTraP2 26.3.1"}, "notes": ["A carrier's mass is the harmonic mean over directions.", "The distance to the next band is the least at one k-point, among the states within 0.1 eV of the edge.", "A density-of-states mass gives the effective density of states at 300 K, and can lie under the conductivity mass where a band isn't parabolic.", "Coordinates of k are in the reciprocal axes of the conventional cell.", "The remaining notes are on the crystal's structure and ground state.", "In a crystal of molecules, the gap in r²SCAN+rVV10 was typically 35 to 45% narrower than by G₀W₀ in our tests."], "structure": {"cell": {"a": 6.893, "b": 7.163, "c": 9.184, "alpha": 104.69, "beta": 96.84, "gamma": 105.56}, "sites": [["C", "2i", 0.0073, 0.0762, 0.2778], ["C", "2i", 0.0141, 0.6082, 0.3319], ["C", "2i", 0.0666, 0.7434, 0.4853], ["C", "2i", 0.0754, 0.2118, 0.424], ["C", "2i", 0.1745, 0.4974, 0.7616], ["C", "2i", 0.1862, 0.6208, 0.9121], ["C", "2i", 0.2027, 0.0192, 0.7841], ["C", "2i", 0.2749, 0.1637, 0.9429], ["C", "2i", 0.2779, 0.8379, 0.5485], ["C", "2i", 0.3444, 0.9734, 0.6947], ["C", "2i", 0.3683, 0.496, 0.7246], ["H", "2i", 0.1181, 0.0412, 0.2097], ["H", "2i", 0.1439, 0.5869, 0.2811], ["H", "2i", 0.1496, 0.208, 0.9884], ["H", "2i", 0.2389, 0.2837, 0.4664], ["H", "2i", 0.3419, 0.0936, 1.0204], ["H", "2i", 0.3881, 0.8012, 0.4801], ["H", "2i", 0.3959, 0.2995, 0.9454], ["H", "2i", 0.5076, 0.0461, 0.7417], ["N", "2i", 0.2002, 0.721, 0.036], ["N", "2i", 0.4695, 0.501, 0.2983]], "relaxed_in": "r²SCAN+rVV10", "starting_structure": "a measured one from the Crystallography Open Database"}, "values": {"electron_mass_mₑ": 4.1, "electron_masses_by_direction_mₑ": {"at 5° from c": 2.1, "at 13° from a": 5.5, "at 13° from the normal to the ac plane": 11}, "electron_density_of_states_mass_mₑ": 4.2, "effective_density_of_conduction_states_at_300_K_per_cm3": 2.1e+20, "conduction_bottom_at": "zone-boundary point k = (0, 0.5, −0.5)", "distance_to_the_next_conduction_band_eV": 0.26, "hole_mass_mₑ": 8.9, "hole_masses_by_direction_mₑ": {"at 7° from [111]": 5.7, "at 20° from [1−11]": 9.4, "at 22° from [10−1]": 17}, "hole_density_of_states_mass_mₑ": 7.0, "effective_density_of_valence_states_at_300_K_per_cm3": 4.6e+20, "valence_top_at": "zone-boundary point k = (0.5, −0.5, 0)", "distance_to_the_next_valence_band_eV": 0.01}, "ground_state": {"method": "r²SCAN+rVV10", "program": "dft", "energy_above_hull_meV_per_atom": 270, "magnetic_order": "none"}, "notes_on_the_results": {"notes": ["The remaining notes are on the crystal's structure and ground state.", "Its volume ends 9% smaller than in the measured structure from which it began. The calculation leaves out thermal and zero-point expansion."], "on_the_method": {"known_error": "We have no test on crystals of molecules or on bands as narrow as its electrons' and holes', whose masses depend strongly on the functional, and whose real carriers often hop as small polarons."}}, "run_times": {"this_property": ["r²SCAN+rVV10 single point with band energies, 5 runs (42 atoms, 30 k-points): from 11 s (bands at 62 k-points) to 26 s (bands at 320 k-points) on 16 vCPUs (AMD EPYC), summing to 99 s.", "BoltzTraP2, band interpolation and Boltzmann transport (42 atoms, 5 bands, 442 irreducible k-points): 6 s on 4 vCPUs (AMD EPYC).", "Together these used 27 vCPU-minutes."]}}